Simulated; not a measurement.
{"formula": "Sm4GaSbS9", "space_group": "Aea2", "property": "the band gap in LAK, TASK, mTASK or HLE17, semilocal stand-ins for a hybrid", "method": {"name": "a meta-GGA made for gaps, starting from the crystal as relaxed in r²SCAN", "program": "VASP 6.6.1", "settings": {"functional": "TASK"}, "run_in": "TASK", "in_general": "Each meta-GGA is self-consistent on the ground state's structure and magnetic order, without spin–orbit coupling. Against measured gaps, our mean signed errors for s–p semiconductors and for insulators over 4.5 eV were: TASK +0.1 and −0.5 eV, mTASK +0.4 and +0.5, LAK −0.2 and −2.4, HLE17 −0.3 and −1.7, and r²SCAN −0.6 and −2.5. All were low for oxides with empty d shells, and TASK averaged −0.7 in oxides and fluorides. VASP gives the levels, and our own scripts find the band edges. Any check in GPAW calls Libxc through a wrapper of our own for LAK and HLE17, and makes some of its PAW files afresh.", "caveats": ["Our PAW files hold the 4f electrons of Sm in the core, as those of a trivalent ion, so its 4f moments and levels are left out unless a method treats that shell by name."]}, "values": {"band_gap_in_TASK_in_eV": 3.21, "excess_of_the_least_direct_gap_over_the_band_gap_in_TASK_in_eV": 0.04}, "structure": {"cell": {"a": 13.695, "b": 14.084, "c": 14.335}, "sites": [["Sm", "8b", 0.1, 0.1726, 0], ["Sm", "8b", 0.1042, 0.1105, 0.45], ["Sm", "8b", 0.1836, 0.1663, 0.7178], ["Sm", "8b", 0.1864, 0.391, 0.4904], ["Ga", "8b", 0.0917, 0.3956, 0.2271], ["Sb", "8b", 0.1137, 0.4218, 0.7636], ["S", "4a", 0, 0, 0.0067], ["S", "4a", 0, 0, 0.6375], ["S", "8b", 0.0081, 0.1922, 0.8203], ["S", "8b", 0.0692, 0.2533, 0.5752], ["S", "8b", 0.0806, 0.0927, 0.2533], ["S", "8b", 0.1001, 0.4094, 0.9342], ["S", "8b", 0.1883, 0.303, 0.1328], ["S", "8b", 0.1986, 0.4863, 0.3133], ["S", "8b", 0.2454, 0.2332, 0.3853], ["S", "8b", 0.2473, 0.0581, 0.0702]], "relaxed_in": "r²SCAN", "starting_structure": "a measured one from the Crystallography Open Database"}, "notes_on_the_results": {"notes": ["Band gap in TASK, by VASP, on the structure that r²SCAN gave: 3.21 eV, indirect, from a point near k = (0.33, 0, 0) to a point near k = (0.33, 0, 1). The least direct gap is 3.25 eV, at a point near k = (0.28, 0, 0). Here k is in the reciprocal axes of the conventional cell.", "Band gap in r²SCAN itself, by our DFT code in the ground state: 2.57 eV, indirect, from a point near k = (0.33, 0, 0) to the zone-boundary point k = (0, 0, 1)."]}, "run_times": {"this_calculation": ["VASP, TASK ground state and band-edge search (60 atoms, 8 k-points): 2.3 h on 16 vCPUs (AMD EPYC)."]}}